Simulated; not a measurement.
{"formula": "NiV2O6", "space_group": "C2/c", "property": "band gap", "method": {"name": "HSE06, without phonons or spin–orbit coupling", "program": "dft", "known_error": "In our tests on 44 magnetic insulators of 3d metals, HSE06 missed the measured gap, mostly an edge of absorption, by 0.7 eV on average, and was usually too wide."}, "notes": ["The least direct gap is taken within one spin.", "HSE06's band edges were sought on its k-mesh, at points where the ground state's bands lie at or near their edges, and where its own levels pointed to a narrower gap. So a place that symmetry doesn't fix is usually taken from those bands, and is only rough.", "Excitations within a partly filled d shell can absorb light far below this gap.", "Coordinates of k are in the reciprocal axes of the conventional cell.", "The remaining notes are on the crystal's structure and ground state.", "r²SCAN+U can choose the wrong magnetic order, or give one to a crystal that really has none."], "caution": "The crystal's structure or ground state is in some doubt; see the notes after the results.", "structure": {"cell": {"a": 9.902, "b": 8.893, "c": 5.742, "beta": 110.99}, "sites": [["Ni", "4e", 0, 0.0833, 0.25], ["V", "8f", 0.2039, 0.4078, 0.2427], ["O", "8f", 0.1138, 0.0809, 0.6392], ["O", "8f", 0.1386, 0.4896, 0.9436], ["O", "8f", 0.1466, 0.2331, 0.2248]], "relaxed_in": "r²SCAN+U (U = 2.4 eV on Ni and 1 eV on V)", "starting_structure": "a calculated one from the Materials Project"}, "values": {"band_gap_eV": 3.92, "gap_type": "between opposite spins", "valence_top_at": "zone-boundary point k = (1, 0, 0)", "conduction_bottom_at": "near k = (0.04, 0, −0.29)", "least_direct_gap_eV": 3.93, "least_direct_gap_at": "near k = (0.04, 0, −0.29)", "sizes_of_the_largest_moments_within_atomic_spheres_μB": {"Ni": 1.71}}, "ground_state": {"method": "r²SCAN+U", "program": "dft", "energy_above_hull_meV_per_atom": 0, "band_gap_eV": 2.89, "magnetic_order": "ferromagnetic", "kind_of_order_is_decided_in_this_method": false}, "notes_on_the_results": {"notes": ["The valence top is in the majority spin, and the conduction bottom in the other.", "The remaining notes are on the crystal's structure and ground state.", "The magnetic order is undecided, since the lowest states are too close to rank with confidence.", "The gap depends on the order: in r²SCAN+U and on the same k-points, another state, with opposed spins and no net moment, has a gap that is 0.08 eV wider."]}, "run_times": {"this_property": ["HSE06 single point with band energies (18 atoms, 36 k-points, bands at 11 k-points, spin-polarised): 59 s on 16 vCPUs (AMD EPYC)."]}}